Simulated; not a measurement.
{"formula": "YFe5Al", "space_group": "Pnma", "property": "magnetic ground state among collinear orders", "method": {"name": "r²SCAN", "program": "dft", "known_error": "On metals of V to Ni other than oxides and halides in our tests, it told rightly whether a magnet has a net moment or is an antiferromagnet in 82 of 96, made strong magnets' net moments 14% too large on average, and gave moments to 13 of 22 that have no magnetic order. Its competing phases and elements may have used any of our builds. Put on one zero, their energies agreed within 0.13 meV per atom in nine of ten, but about one magnetic run in fifty ended in another state."}, "notes": ["The moments are spins alone, and a site's is that within a sphere whose radius is about 0.4 of its atom's shortest bond.", "A label such as Fe1 counts that element's sites, in the structure's order.", "Moments that are too large can reverse the polarisation's sign, as they do in iron.", "r²SCAN puts the magnetic metals Cr, Fe and Co too low in energy beside many of their compounds, so one that has been made can seem unstable, most of all where that element is among its competing phases.", "In our tests r²SCAN made most magnetic metals' net moments too large, a few by over half. A weak moment can be several times too large, and even a large one may not be real."], "caution": "Some of these results are doubtful; see the notes after them.", "structure": {"cell": {"a": 8.057, "b": 4.978, "c": 10.241}, "sites": [["Y", "4c", 0.2388, 0.25, 0.0619], ["Fe", "4c", 0.0849, 0.25, 0.5173], ["Fe", "4c", 0.195, 0.25, 0.7526], ["Fe", "4c", 0.4494, 0.25, 0.6092], ["Fe", "8d", 0.0577, 0.0045, 0.31], ["Al", "4c", 0.351, 0.25, 0.3598]], "relaxed_in": "r²SCAN", "starting_structure": "a calculated one from the Alexandria database"}, "values": {"magnetic_order": "ferromagnetic", "kind_of_order_is_decided_in_this_method": true, "net_moment_μB_per_formula_unit": 11.63, "magnetisation_T": 1.32, "site_moments_μB": {"Y": -0.28, "Fe1": 2.73, "Fe2": 2.66, "Fe3": 2.67, "Fe4": 2.5, "Al": -0.15}, "spin_polarisation_at_fermi_level_percent": -23, "list_of_orders": [{"order": "parallel spins", "energy_meV_per_magnetic_atom": 0}, {"order": "spins opposed in none of the Fe3–Fe4 pairs at 2.42 Å, none of the Fe2–Fe3 pairs at 2.43 Å, none of the Fe2–Fe4 pairs at 2.43 Å, half of the Fe1–Fe4 pairs at 2.46 Å and none of the Fe1–Fe2 pairs at 2.57 Å", "energy_meV_per_magnetic_atom": 83}, {"order": "spins opposed in none of the Fe3–Fe4 pairs at 2.42 Å, all of the Fe2–Fe3 pairs at 2.43 Å, none of the Fe2–Fe4 pairs at 2.43 Å, none of the Fe1–Fe4 pairs at 2.46 Å and all of the Fe1–Fe2 pairs at 2.57 Å", "energy_meV_per_magnetic_atom": 89}, {"order": "spins opposed in all of the Fe3–Fe4 pairs at 2.42 Å, all of the Fe2–Fe3 pairs at 2.43 Å, all of the Fe2–Fe4 pairs at 2.43 Å, none of the Fe1–Fe4 pairs at 2.46 Å and none of the Fe1–Fe2 pairs at 2.57 Å", "energy_meV_per_magnetic_atom": 124}]}, "ground_state": {"method": "r²SCAN", "program": "dft", "energy_above_hull_meV_per_atom": 72}, "notes_on_the_results": {"notes": ["By their coarse meshes of k-points, the list's energies can be several meV off.", "The polarisation is averaged over about 0.1 eV, and is negative since it favours the minority spin.", "The opposed moments on Y are too small to count in the order's name, and over 0.5 μB they would make it ferrimagnetic.", "This is the lowest state found from 32 collinear starts. The list's distances and energies, per Fe, are from rougher runs with fewer k-points, on the structure relaxed from parallel spins. With the two compared states relaxed and with the full k-points, the best other state lies 73 meV per Fe higher. The list leaves out further states, from +101 up."]}}